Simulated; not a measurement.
{"formula": "ScIr2Zn", "space_group": "P4/mmm", "property": "optical response and colour of a metal", "method": {"name": "r²SCAN", "program": "dft", "known_error": "In our tests on 21 metals, its reflectance near 633 nm missed the measured one by 4 percentage points in the median, but by 19 to 28 in copper, TiN and AuAl₂, and in an earlier test by 38 in VN."}, "notes": ["The spectrum is that of independent particles, without local fields or spin–orbit coupling. The free electrons' damping isn't calculated, but taken as 0.1 eV. The transitions between bands are smeared by 0.1 eV, and their lifetimes, which would smooth peaks and dips, are left out.", "A reflectance is a flat surface's at normal incidence, and the colour is that of its mirror reflection in daylight. They and ε are means over polarisations. The film is free-standing and has that mean ε, and the sunlight is AM1.5G. The sphere is far smaller than the wavelength, and a value for a range is a mean over photon energy. The dip is the lowest clear local minimum from 390 to 750 nm, and its place is only rough.", "The lowest plasmon is taken as the first energy at which ε₁ rises through zero with an ε₂ under 2, or under 5 if that zero is sharp. The strongest peak of energy loss can lie far higher. Over 8 eV ε₁ often grazes zero, so the plasmon can be many eV wide, and another zero could have counted. Its energy hasn't been tested against measurement."], "caution": "The crystal's structure or ground state is in some doubt; see the notes after the results.", "values": {"unscreened_plasma_energy_of_free_electrons_eV": 5.23, "least_unscreened_plasma_energy_over_polarisations_eV": 4.33, "polarisation_of_plasmon_and_onset": "across c", "lowest_plasmon_eV": 13.26, "interband_onset_eV": null, "reflectance_percent": {"450 nm": 44, "550 nm": 52, "633 nm": 62, "650 nm": 62}, "permittivity_at_633_nm": {"ε1": -8.9, "ε2": 22}, "dip_in_reflectance": {"wavelength_nm": 460, "reflectance_percent": 44}, "interband_ε2": {"0.5 eV": 47, "0.75 eV": 24, "1 eV": 28, "1.25 eV": 47, "1.5 eV": 40, "2 eV": 21, "3 eV": 19, "5 eV": 11}, "plasmonic_quality_−ε1/ε2_at_633_nm": 0.4, "colour_CIELAB": {"L*": 78, "a*": 5, "b*": 9, "C*": 10}, "sunlight_absorbed_by_an_opaque_piece_percent": 38, "daylight_through_a_10_nm_film_percent": 27, "width_of_hyperbolic_range_eV": 0.03, "absorption_of_a_small_sphere_in_water_um2_per_um3": {"400 to 700 nm": 14, "700 to 1350 nm": 3.8}, "mean_interband_ε2_from_800_to_2500_nm": 36}, "structure": {"cell": {"a": 4.096, "c": 3.562}, "sites": [["Sc", "1a", 0, 0, 0], ["Ir", "2e", 0, 0.5, 0.5], ["Zn", "1c", 0.5, 0.5, 0]], "relaxed_in": "r²SCAN", "starting_structure": "a calculated one from the Alexandria database"}, "ground_state": {"method": "r²SCAN", "program": "dft", "energy_above_hull_meV_per_atom": 39, "magnetic_order": "none"}, "notes_on_the_results": {"notes": ["The free electrons' plasma energy is 5.23 eV (5.6 across c and 4.3 along c). The plasmon is given for light polarised across c, where the crystal conducts best. That polarisation's ε₁ first rises through zero at 2.26 eV, but with an ε₂ of 11 that is too damped to count as a plasmon. The lowest zero that is sharp, or has little loss, is the plasmon at 13.26 eV.", "Up to 8 eV, the mean ε₂ of the transitions between bands has local peaks of 47 at 1.3 eV and 20 at 3.2 eV. For light polarised across c, the ε₂ of the transitions between bands is already over 1 at 0.3 eV, the lowest energy that is looked at, so no onset is given. A clear window, in which it stays under 1 just above the plasmon, is looked for only where the plasmon lies under 5 eV.", "At 633 nm, by axis, ε is −4.9 + 15i across c and −17 + 36i along c. Depending on the polarisation, it reflects 57% across c and 71% along c, a contrast of 15 points by the unrounded values.", "Between 0.5 and 5 eV, a small sphere of it in water absorbs with its most prominent peak at 2.28 eV, where its cross-section for each volume is 17 μm² per μm³ and ε is 0.43 + 11i for the polarisation that absorbs most. By 5 eV that cross-section has risen further, to 46. The sphere's plasmon needs ε₁ near −3.5 and a small ε₂.", "From 0.69 eV to 1.51 eV, ε₁ is negative for one polarisation and positive for another, and that is the widest of several such stretches. But to count as hyperbolic it has to be larger in size than ε₂ in both, and no such range is 0.05 eV wide. Within that stretch it comes nearest at 0.83 eV, where ε is −29 + 26i across c and 19 + 16i along c.", "The remaining notes are on the crystal's structure and ground state.", "Started from a learned potential's guess instead, DFT relaxes the crystal into another form, with space group P4/mmm and 14.92 Å³ per atom, which is 6 meV per atom lower, and which the energy above the hull doesn't count."]}, "run_times": {"this_property": ["r²SCAN single point with independent-particle optics (4 atoms, 972 k-points, 63 bands, k·p interpolation between the k-points): 36 s on 4 vCPUs (AMD EPYC)."]}}